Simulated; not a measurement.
{"formula": "Y2NiN2", "space_group": "I4/mmm", "property": "band gap", "method": {"name": "HSE06, without phonons or spin–orbit coupling", "program": "dft", "known_error": "In our tests HSE06 closed several narrow gaps, of up to 0.3 eV, and an optical one of 0.75 eV. A zero can also be false where the real crystal has a lower symmetry."}, "notes": ["The calculation keeps the crystal's symmetry, so it could miss a gap that needs orbitals or charges to order, or atoms to pair."], "caution": "The crystal's structure or ground state is in some doubt; see the notes after the results.", "values": {"band_gap_eV": 0.0}, "structure": {"cell": {"a": 3.448, "c": 12.002}, "sites": [["Y", "4e", 0, 0, 0.3491], ["Ni", "2a", 0, 0, 0], ["N", "4e", 0, 0, 0.1569]], "relaxed_in": "r²SCAN", "starting_structure": "a calculated one from the Alexandria database"}, "ground_state": {"method": "r²SCAN", "program": "dft", "energy_above_hull_meV_per_atom": 92, "band_gap_eV": 0.0, "magnetic_order": "none"}, "notes_on_the_results": {"notes": ["The valence and conduction bands overlap, by at least 0.16 eV.", "The remaining notes are on the crystal's structure and ground state.", "The ground state's bands, in r²SCAN, touch or overlap only slightly, and that functional can close a real gap."]}, "run_times": {"this_property": ["HSE06 single point with band energies (5 atoms, 243 k-points, bands at 10 k-points): 9 s on 16 vCPUs (AMD EPYC).", "HSE06 single point (5 atoms, 243 k-points): 6 s on 16 vCPUs (AMD EPYC).", "Together these used 4.0 vCPU-minutes."]}}